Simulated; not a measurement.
{"formula": "Na8VAs4", "space_group": "Fd-3m", "property": "electric field gradients and quadrupole couplings", "method": {"name": "r²SCAN", "program": "dft", "known_error": "In our tests on 74 crystals, none a known magnet or with a U, 83 quadrupole couplings lay typically 10% from the measured ones, but small ones can be far off, and in four salts with nearly degenerate d orbitals Fe's Mössbauer splittings were mostly 1.6 to 3 times too large."}, "notes": ["The gradients are for atoms at rest. Vzz is the tensor's principal value of largest size. A coupling is the size of eQVzz/h, for the isotope's tabulated quadrupole moment Q (Stone, IAEA, INDC(NDS)-0833, 2021). A site's number counts its element's sites in the structure's order.", "The gradients are those of the magnetic state, whose order, uneven filling of the orbitals or slight distortion can give a site a gradient or an asymmetry that the structure's symmetry forbids. Where it makes a site's atoms differ, the largest is given. An NQR line leaves out the hyperfine field of that order, which would split it.", "The remaining notes are on the crystal's structure and ground state.", "r²SCAN can give a metal moments that are too large, or that the real one lacks, and can choose the wrong order."], "caution": "The crystal's structure or ground state is in some doubt; see the notes after the results.", "values": {"sites": {"Na1": {"Vzz_1e21_V_per_m2": -0.79, "asymmetry": 0.0, "isotope": "23Na", "quadrupole_coupling_size_MHz": 2.0, "highest_NQR_line_MHz": 0.999}, "Na2": {"Vzz_1e21_V_per_m2": -0.88, "asymmetry": 0.36, "isotope": "23Na", "quadrupole_coupling_size_MHz": 2.22, "highest_NQR_line_MHz": 1.13}, "V": {"Vzz_1e21_V_per_m2": 0.0}, "As": {"Vzz_1e21_V_per_m2": -2.33, "asymmetry": 0.0, "Vzz_axis": "along ⟨111⟩ (towards a neighbouring V)", "isotope": "75As", "quadrupole_coupling_size_MHz": 17.6, "highest_NQR_line_MHz": 8.78}}}, "structure": {"origin_choice": 2, "cell": {"a": 13.655}, "sites": [["Na", "16c", 0, 0, 0], ["Na", "48f", 0.404, 0.125, 0.125], ["V", "8a", 0.125, 0.125, 0.125], ["As", "32e", 0.2287, 0.2287, 0.2287]], "relaxed_in": "r²SCAN", "starting_structure": "a guess, made by putting other elements into another crystal's structure, and relaxing or resizing it with learned potentials"}, "ground_state": {"method": "r²SCAN", "program": "dft", "energy_above_hull_meV_per_atom": 0, "magnetic_order": "ferromagnetic"}, "notes_on_the_results": {"notes": ["Among the atoms of As, Vzz lies along 4 different directions.", "By Löwdin's projections, As's p orbital along the axis of Vzz holds 1.44 electrons, and the two across it 1.55 each on average. These counts move charge from anions to cations, so they compare only between sites with like neighbours, and to about 0.03 electron. In our tests an imbalance of under 0.2 electron followed the gradient poorly.", "At Na1 and Na2, a coarser mesh of k-points may change the gradient by up to a quarter, or by 0.04 × 10²¹ V/m² where it is small.", "The remaining notes are on the crystal's structure and ground state.", "The ground state's bands, in r²SCAN, touch or overlap only slightly, and that functional can close a real gap."]}, "run_times": {"this_property": ["r²SCAN single point with electric field gradients, 2 runs (26 atoms, spin-polarised): 32 s (5×5×5 k-mesh) and 60 s (6×6×6 k-mesh) on 16 vCPUs (Intel Xeon).", "r²SCAN single point (26 atoms, 5×5×5 k-mesh, spin-polarised): 49 s on 16 vCPUs (Intel Xeon).", "Together these used 38 vCPU-minutes."]}}